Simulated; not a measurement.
{"formula": "CaZr(AsO4)2", "space_group": "C2/m", "property": "band gap under pressure", "method": {"name": "r²SCAN, from cells of slightly less and more volume with the shape and atoms relaxed, at 0 K", "program": "dft", "known_error": "In our tests of r²SCAN on nine mostly stiff crystals without moments, the gap's dE/d ln V was on average 1.0 eV from the measured one and its dE/dP 7 meV per GPa, though a soft crystal's error per GPa can be many times that."}, "notes": ["The remaining notes are on the crystal's structure and ground state.", "The gap in r²SCAN is typically 20 to 30% too narrow, by our tests."], "caution": "Some of these results are doubtful; see the notes after them.", "structure": {"cell": {"a": 8.396, "b": 5.614, "c": 7.21, "beta": 89.86}, "sites": [["Ca", "2a", 0, 0, 0], ["Zr", "2c", 0, 0, 0.5], ["As", "4i", 0.3593, 0, 0.2604], ["O", "4i", 0.2388, 0, 0.4473], ["O", "4i", 0.2716, 0, 0.0571], ["O", "8j", 0.0247, 0.2507, 0.7185]], "relaxed_in": "r²SCAN", "starting_structure": "a calculated one from the Alexandria database"}, "values": {"gap_slope_with_pressure_meV_per_GPa": 9.9, "gap_slope_with_log_volume_eV": -0.5, "least_direct_gap_slope_with_log_volume_eV": -0.37, "hydrostatic_bulk_modulus_GPa": 50.6}, "ground_state": {"method": "r²SCAN", "program": "dft", "energy_above_hull_meV_per_atom": 36, "band_gap_eV": 3.73, "magnetic_order": "none"}, "notes_on_the_results": {"notes": ["With 2% less and more volume (steps of 0.02 in ln V), and the shape and atoms relaxed, the pressure changes by +1.04 and −0.98 GPa, which is a bulk modulus of 50.6 GPa. Each 1% of volume changes a by 0.62%, b by 0.05% and c by 0.33%, and the angles too.", "The r²SCAN gap changes by +13 meV when squeezed and by −7 meV when stretched, so dE/d ln V is −0.50 eV and dE/dP is 9.9 meV per GPa. The two sides differ, so that slope is rough.", "The least direct gap changes by +10 meV when squeezed and by −5 meV when stretched, so its dE/d ln V is −0.37 eV and its dE/dP is 7.2 meV per GPa. The two sides differ, so that slope is rough.", "A slope of under 1 eV in the volume is within the method's error, so even its sign is unsure."]}, "run_times": {"this_property": ["r²SCAN relaxation in a fixed cell, 7 runs (12 atoms, 240 k-points): from 11 s (2 steps) to 29 s (6 steps) on 16 vCPUs (Intel Xeon), summing to 2.2 min.", "r²SCAN single point with band energies, 3 runs (12 atoms, bands at 54 k-points): from 42 s (48 k-points) to 43 s (64 k-points) on 4 vCPUs (Intel Xeon), summing to 2.1 min.", "Together these used 44 vCPU-minutes."]}}